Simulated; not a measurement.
{"formula": "TiV2Ni9", "space_group": "P4/mmm", "property": "relaxed structure and formation energy", "method": {"name": "r²SCAN", "program": "dft", "known_error": "On magnetic metals in our tests, it missed measured formation enthalpies by 0.08 eV per atom and volumes by 2% on average. Its competing phases and elements may have used any of our builds. Put on one zero, their energies agreed within 0.13 meV per atom in nine of ten, but about one magnetic run in fifty ended in another state."}, "notes": ["A learned potential took the relaxation's first steps, and DFT finished it. No distortion of lower symmetry was looked for, except any that an order of spins or orbitals brings, so the crystal may be unstable against one.", "The hull is built from a list of measured and predicted phases of these elements, in the same method. Most of those were relaxed by a learned potential and then loosely by DFT, which in a few left the potential's cell as it was.", "In our tests the cohesive energies of 22 transition metals missed by 0.4 eV per atom on average, and a compound carries its elements' errors in proportion.", "The states at the Fermi level are averaged over about 0.1 eV.", "A label such as Ni1 counts that element's sites, in the structure's order.", "The formation energy is relative to ω-Ti (lower in r²SCAN than its usual form), bcc V and ferromagnetic fcc Ni.", "Our list of phases has no other structure of this formula, so none was compared.", "r²SCAN can give a metal moments that are too large, or that the real one lacks, and can choose the wrong order."], "values": {"formation_energy_eV_per_atom": -0.249, "energy_above_hull_meV_per_atom": 55, "cohesive_energy_eV_per_atom": 4.91, "band_gap_eV": 0.0, "states_at_fermi_level_per_eV_per_atom": 0.77, "unenhanced_sommerfeld_coefficient_mJ_per_K2_per_mol_of_atoms": 1.81, "density_g_per_cm3": 8.42, "volume_Å3_per_atom": 11.14, "magnetic_order": "antiferromagnetic", "kind_of_order_is_decided_in_this_method": true, "net_moment_μB_per_formula_unit": 0.0, "dimensions_of_bonding": 3, "is_polar": false, "nearest_neighbours_Å": {"Ni–Ni": 2.49, "V–Ni": 2.49, "Ti–Ni": 2.51}, "neighbours": {"Ti": "12 Ni (4 at 2.51 and 8 at 2.53 Å) [cuboctahedron]", "V": "12 Ni (4 at 2.49, 4 at 2.50 and 4 at 2.51 Å) [cuboctahedron]", "Ni1": "4 Ti at 2.51 Å and 8 Ni at 2.53 Å [cuboctahedron]", "Ni2": "4 V at 2.49 Å and 8 Ni (4 at 2.50 and 4 at 2.51 Å) [cuboctahedron]", "Ni3": "8 Ni (4 at 2.49 and 4 at 2.50 Å) and 4 V at 2.51 Å [cuboctahedron]", "Ni4": "8 Ni (2 at 2.49, 4 at 2.51 and 2 at 2.53 Å), 2 V at 2.50 Å and 2 Ti at 2.53 Å [cuboctahedron]"}, "shortest_distances_of_other_pairs_Å": {"V–V": 3.5, "Ti–Ti": 3.54, "Ti–V": 3.57}, "lowest_mixture_of_other_formulas": [{"formula": "VNi3", "space_group": "I4/mmm", "share_of_atoms": 0.667, "formation_energy_eV_per_atom": -0.223, "structure_is_from": "the Materials Project"}, {"formula": "TiNi3", "space_group": "P6_3/mmc", "share_of_atoms": 0.333, "formation_energy_eV_per_atom": -0.465, "structure_is_from": "the Materials Project"}], "energy_above_that_mixture_meV_per_atom": 55}, "structure": {"cell": {"a": 3.545, "c": 10.639}, "sites": [["Ti", "1a", 0, 0, 0], ["V", "2g", 0, 0, 0.3353], ["Ni", "1c", 0.5, 0.5, 0], ["Ni", "2e", 0, 0.5, 0.5], ["Ni", "2h", 0.5, 0.5, 0.3341], ["Ni", "4i", 0, 0.5, 0.1691]], "relaxed_in": "r²SCAN", "before_relaxation": {"source": "a calculated one from the Alexandria database", "space_group": "P4/mmm", "cell": {"a": 3.58, "c": 10.752}, "sites": [["Ti", "1a", 0, 0, 0], ["V", "2g", 0, 0, 0.3348], ["Ni", "1c", 0.5, 0.5, 0], ["Ni", "2e", 0, 0.5, 0.5], ["Ni", "2h", 0.5, 0.5, 0.3344], ["Ni", "4i", 0, 0.5, 0.1695]]}}, "run_times": {"relaxation_and_ground_state": ["The learned potential PET-OMat, first guess at the structure, which DFT may not use (12 atoms): 9 s on 4 vCPUs (AMD EPYC).", "r²SCAN single point, 6 runs (12 atoms): from 21 s (324 k-points, light settings) to 40 s (100 k-points, spin-polarised) on 4 vCPUs (Intel Xeon), summing to 3.2 min.", "r²SCAN single point, 13 runs (spin-polarised): from 13 s (24 atoms, 192 k-points, light settings) to 36 s (24 atoms, 384 k-points) on 16 vCPUs, summing to 4.8 min.", "r²SCAN relaxation (12 atoms, 288 k-points, spin-polarised, 5 steps): 21 s on 16 vCPUs (Intel Xeon).", "r²SCAN single point with band energies (24 atoms, 384 k-points, bands at 101 k-points, spin-polarised): 39 s on 16 vCPUs (AMD EPYC).", "Together these used 1.8 vCPU-hours."]}}